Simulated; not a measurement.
{"formula": "Zn5Se4S", "space_group": "R3m", "property": "vacancy", "of": {"defect": "Zn vacancy", "site": ["Zn", "3a", 0, 0, 0.1978], "charge": 0}, "method": {"name": "r²SCAN supercell, relaxed in a fixed cell", "program": "dft", "known_error": "In 25 pure metals the vacancy's energy was 0.3 eV from the measured one on average and up to 1.1 eV off, and five vacancies other than O's in compounds with a gap were 0.2 to 1.1 eV too low; no alloy or metallic compound was checked, and of magnetic compounds only two oxides, whose O vacancies were 0.3 and 0.9 eV too high."}, "notes": ["It is in a supercell of 70 atoms that repeats every 10.5 Å.", "In the compound the chemical potential of Zn is at most its element's, and wherever it is lower, the vacancy costs less by as much.", "This functional tends to spread holes that may really be localised, with a distortion and a deep level, and no starting structure was made to localise a single one.", "Only the neutral defect was calculated, though in a crystal with a gap a charged one may cost less.", "An element's sites are numbered in the order in which the structure lists them.", "The remaining notes are on the crystal's structure and ground state.", "The gap in r²SCAN is typically 20 to 30% too narrow, by our tests."], "values": {"formation_energy_with_its_atom_put_in_its_element_eV": 3.63, "the_same_with_no_atom_moved_eV": 3.87, "element_as": "hcp Zn (space group P6_3/mmc)", "change_of_net_moment_muB": 0.0}, "structure": {"cell": {"a": 3.967, "c": 48.6}, "sites": [["Zn", "3a", 0, 0, 0], ["Zn", "3a", 0, 0, 0.1978], ["Zn", "3a", 0, 0, 0.3956], ["Zn", "3a", 0, 0, 0.5988], ["Zn", "3a", 0, 0, 0.7968], ["Se", "3a", 0, 0, 0.1474], ["Se", "3a", 0, 0, 0.5484], ["Se", "3a", 0, 0, 0.7464], ["Se", "3a", 0, 0, 0.9495], ["S", "3a", 0, 0, 0.3476]], "relaxed_in": "r²SCAN", "starting_structure": "a calculated one from the Materials Project"}, "ground_state": {"method": "r²SCAN", "program": "dft", "energy_above_hull_meV_per_atom": 8, "magnetic_order": "none"}, "notes_on_the_results": {"notes": ["Of the sites that DFT relaxed, the cheapest is Zn2.", "Relaxing moves the nearest atoms: 4 Se by 0.14 Å inwards.", "The crystal's gap in r²SCAN is 1.89 eV, and the vacancy leaves 2.0 holes in the valence band or near it. Electrons or holes crowd the band of so small a cell, and an estimate of that, 0.03 eV, has been taken off the energy.", "A learned potential (PET-OMat) gave DFT its first guesses, and found no other low minimum by pushing the atoms around this vacancy. Six further starting structures for DFT, on three of the sites, had a new bond between two of the vacancy's anions. Those gave no clearly lower form. Also relaxed: Zn5 from its first guess, 0.01 eV higher (its largest move is Se's 0.15 Å); Zn4 from its first guess, 0.06 eV higher (its largest move is Se's 0.15 Å); Zn3, 0.16 eV higher (its largest move is Se's 0.15 Å); Zn1, 0.29 eV higher; Zn5 from a starting structure with bonded anions, 0.44 eV higher; Zn2 from a starting structure with bonded anions, 0.45 eV higher; Zn2 from a starting structure with bonded anions, 0.47 eV higher; Zn5 from a starting structure with bonded anions, 0.47 eV higher; Zn4 from a starting structure with bonded anions, 0.48 eV higher."]}, "run_times": {"this_property": ["The learned potential PET-OMat, relaxations of a supercell with a vacancy (69 atoms, 5 defect positions): 35 s on 16 vCPUs (Intel Xeon).", "r²SCAN relaxation in a fixed cell, 14 runs (4 k-points): from 32 s (69 atoms, 4 steps) to 64 s (69 atoms, spin-polarised, 3 steps) on 16 vCPUs, summing to 11 min.", "r²SCAN relaxation in a fixed cell (69 atoms, 4 k-points, 6 steps): 2.2 min on 4 vCPUs (Intel Xeon 6975P-C).", "r²SCAN relaxation in a fixed cell (69 atoms, 4 k-points, 7 steps): 5 s on one H100 GPU.", "r²SCAN single point, 25 runs (69 atoms, spin-polarised): from 36 s (4 k-points) to 3.2 min (12 k-points) on 16 vCPUs, summing to 35 min.", "r²SCAN single point, 12 runs: from 17 s (10 atoms, 28 k-points) to 4.0 min (69 atoms, 4 k-points, spin-polarised) on 4 vCPUs, summing to 27 min.", "Together these used 14 vCPU-hours and 5 s of an H100.", "Its runs, timed or not, include those on the perfect crystal, but not any shared ones behind its element's energy."]}}